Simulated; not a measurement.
{"formula": "Ti2CN", "space_group": "P4/mmm", "property": "dilute substitutional solute", "of": {"solute": "Cu"}, "method": {"name": "r²SCAN supercell, relaxed in a fixed cell and corrected for its strain", "program": "dft", "known_error": "In pure non-magnetic metals, plain r²SCAN missed 22 measured heats of solution by 0.13 eV on average and up to 0.5, 32 changes of volume by 0.6 Å³ and up to 3.8, with transition metals' the worst, and 18 bindings with a vacancy by 0.07 eV and up to 0.2, and all three heats at saturation were 0.3 to 0.7 eV too high; no compound was checked."}, "notes": ["One atom of Cu took the place of one of C or N or Ti in a supercell of 72 atoms that repeats every 9.6 Å, and the atoms were relaxed in the fixed cell. Each of four unlike sites was calculated.", "No site between the atoms was calculated. Each relaxation kept its starting symmetry, so a lower form with less would have been missed. Zero-point motion and the entropy of vibrations are left out.", "An element's sites are numbered in the order in which the structure lists them."], "caution": "Some of these results are doubtful; see the notes after them.", "values": {"replaces": "C", "heat_of_solution_from_its_element_eV": 2.97, "chemical_potential_of_the_replaced_atom_for_that_heat_from_its_element_eV": -0.99, "heat_of_solution_at_saturation_eV": 2.97, "change_of_volume_Å3_per_solute_atom": 8.8}, "structure": {"cell": {"a": 3.025, "c": 4.275}, "sites": [["Ti", "1a", 0, 0, 0], ["Ti", "1d", 0.5, 0.5, 0.5], ["C", "1b", 0, 0, 0.5], ["N", "1c", 0.5, 0.5, 0]], "relaxed_in": "r²SCAN", "starting_structure": "an ordered model of a disordered alloy, made by putting other elements into a structure from the Materials Project or the Crystallography Open Database and relaxing it with the learned potential PET-OMat"}, "ground_state": {"method": "r²SCAN", "program": "dft", "energy_above_hull_meV_per_atom": 6, "magnetic_order": "none"}, "notes_on_the_results": {"notes": ["Its heat of solution on C is 2.97 eV, counted from fcc Cu (space group Fm-3m). That is for the growth of the host that favours the solute most, with a chemical potential, counted from the element at 0 K, of −0.99 eV for C, in equilibrium with solid Ti₃CN₂ from Alexandria and solid Ti₆C₃N₂ (structure by analogy). It would be 3.12 eV on N, 3.18 eV on Ti1 and 3.73 eV on Ti2, in the growth that favours each. So those differences aren't site preferences. In a growth in which the host is poorest in C, the Cu prefers the site of C to that of N by 0.15 eV. In a growth in which the host is poorest in N, the Cu prefers the site of C to that of N by 0.14 eV. In a growth in which the host is poorest in Ti, the Cu prefers the site of Ti1 to that of C by 0.79 eV. None of the compounds of Cu that were calculated would form first in that growth, so the heat at saturation is the same. The higher that is, the less dissolves.", "Relaxing moves the nearest atoms: 6 Ti by 0.18 Å outwards on average. By the cell's stress and the host's bulk modulus, each atom of Cu would swell the crystal by 8.8 Å³, or 90% of a mean atom's volume. For the fixed cell's strain, 0.06 eV has been taken off its energy there. For so large a misfit, larger cells changed the heats by up to 0.2 eV in our tests. The Cu has next to no moment.", "The remaining notes are on the crystal's structure and ground state.", "The crystal lies 6 meV per atom above another structure of this formula, one from our own calculations in space group I4_1/amd."]}, "run_times": {"this_property": ["Choice of a supercell: 3 s on 16 vCPUs (AMD EPYC).", "r²SCAN single point, 11 runs: from 10 s (4 atoms, 3,888 k-points) to 3.8 min (72 atoms, 6×6×6 k-mesh) on 16 vCPUs (AMD EPYC), summing to 17 min.", "r²SCAN relaxation in a fixed cell, 8 runs (72 atoms, 3×3×3 k-mesh): from 27 s (4 steps) to 56 s (7 steps) on 16 vCPUs (AMD EPYC), summing to 5.6 min.", "Together these used 6.1 vCPU-hours.", "Its runs, timed or not, include those on the perfect crystal, but not any shared ones behind its elements' energies and its competing phases."]}}